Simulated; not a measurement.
{"formula": "Mn6Fe7", "space_group": "R-3m", "property": "Bader charges", "method": {"name": "r²SCAN, with Bader's analysis of the density", "program": "our DFT code", "known_error": "In our tests on over 100 crystals, our DFT code's and VASP's mean charges of an element differed by 0.01 e in the median, and by about 0.3 e at most, in perchlorates, where our DFT code's match a calculation with all the electrons."}, "notes": ["Sites are numbered by element in the order of the structure's list, and are given only where an element's atoms differ by 0.05 e or more.", "A Bader charge is not an oxidation state: in a salt it's usually smaller, and in an alloy it also counts how the atoms share the space.", "Our own script averages the atoms' charges, and gives any maximum of the density on a bond between two like atoms of a non-metal or metalloid to those atoms.", "Electrons between the atoms, as in an electride, count as an atom's unless the density has a maximum there.", "The remaining notes are on the crystal's structure and ground state.", "r²SCAN puts the magnetic metals Cr, Fe and Co too low in energy beside many of their compounds, so one that has been made can seem unstable, most of all where that element is among its competing phases.", "r²SCAN can give a metal moments that are too large, or that the real one lacks, and can choose the wrong order.", "r²SCAN's large moments on Mn made several metals' volumes over 5% too large in our tests."], "structure": {"cell": {"a": 4.737, "c": 25.777}, "sites": [["Mn", "6c", 0, 0, 0.1651], ["Mn", "6c", 0, 0, 0.3494], ["Mn", "6c", 0, 0, 0.4534], ["Fe", "3a", 0, 0, 0], ["Fe", "18h", 0.1646, 0.8354, 0.743]], "relaxed_in": "r²SCAN", "starting_structure": "a calculated one from the Alexandria database"}, "values": {"mean_charges_e": {"Mn": 0.34, "Fe": -0.29}, "charges_of_unlike_sites_e": {"Mn1": 0.33, "Mn2": 0.49, "Mn3": 0.21, "Fe1": -0.13, "Fe2": -0.32}, "mean_basin_volumes_Å3": {"Mn": 13.0, "Fe": 12.8}}, "ground_state": {"method": "r²SCAN", "program": "our DFT code", "energy_above_hull_meV_per_atom": 35, "magnetic_order": "antiferromagnetic"}, "run_times": {"this_property": ["Our DFT code, r²SCAN single point with Bader charges (26 atoms, 289 k-points, spin-polarised): 60 s on 16 vCPUs (AMD EPYC)."]}}